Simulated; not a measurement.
{"formula": "Sr3Bi5", "space_group": "Fdd2", "property": "plasma frequency and Fermi velocity", "method": {"name": "r²SCAN+rVV10", "program": "The DFT code and BoltzTraP2 26.3.1", "known_error": "In our tests on 28 metals, its plasma frequencies missed the measured ones by 13% in the median and were mostly too high, most of all in the magnets Fe and FeSn, at 1.7 and 2.6 times the measured."}, "notes": ["BoltzTraP2 interpolated the bands from 476 irreducible k-points. The sums over the Fermi surface are at 300 K, without spin–orbit coupling. The plasma frequency is Drude's, unscreened. All electrons are taken to have one mean free path λ, which isn't calculated. Correlations that make electrons heavier are left out."], "structure": {"cell": {"a": 6.817, "b": 20.488, "c": 16.279}, "sites": [["Sr", "8a", 0, 0, 0], ["Sr", "16b", 0.0225, 0.1692, 0.5122], ["Bi", "8a", 0, 0, 0.465], ["Bi", "16b", 0.0063, 0.165, 0.0901], ["Bi", "16b", 0.0797, 0.1923, 0.9]], "relaxed_in": "r²SCAN+rVV10", "starting_structure": "a calculated one from the Alexandria database"}, "values": {"plasma_frequency_eV": 2.39, "rms_fermi_velocity_1e5_m_per_s": 3.87, "resistivity_times_mean_free_path_1e-16_ohm_m2": 37.6, "lowest_plasma_frequency_eV": 1.76, "highest_plasma_frequency_eV": 2.65, "resistivity_times_mean_free_path_along_best_axis_1e-16_ohm_m2": 31.8, "resistivity_times_mean_free_path_along_worst_axis_1e-16_ohm_m2": 58.0}, "ground_state": {"method": "r²SCAN+rVV10", "program": "dft", "energy_above_hull_meV_per_atom": 41, "magnetic_order": "none"}, "notes_on_the_results": {"notes": ["The plasma frequency is 2.65 eV along a, 2.65 along b and 1.76 along c, with a root mean square of 2.39. On their own k-mesh, these sums have 0.52 states per eV and atom at the Fermi level.", "The resistivity times λ is 31.8 × 10⁻¹⁶ Ω m² along a, 32.1 along b and 58.0 along c, with a harmonic mean of 37.6."]}, "run_times": {"this_property": ["r²SCAN+rVV10 single point with band energies, 7 runs (16 atoms, 81 k-points): from 23 s (bands at 37 k-points) to 2.0 min (bands at 320 k-points) on 16 vCPUs, summing to 8.6 min.", "BoltzTraP2, band interpolation and Boltzmann transport, 4 runs (16 atoms, 6 bands): from 3 s (37 irreducible k-points) to 3 s (476 irreducible k-points) on 4 vCPUs, summing to 12 s.", "Together these used 2.3 vCPU-hours."]}}